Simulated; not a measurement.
{"formula": "Ag2RuO2F4", "space_group": "C2/m", "property": "band gap under pressure", "method": {"name": "r²SCAN+rVV10, from cells of slightly less and more volume with the shape and atoms relaxed, at 0 K", "program": "dft", "known_error": "In our tests of r²SCAN on nine mostly stiff crystals without moments, the gap's dE/d ln V was on average 1.0 eV from the measured one and its dE/dP 7 meV per GPa, though a soft crystal's error per GPa can be many times that."}, "notes": ["The remaining notes are on the crystal's structure and ground state.", "r²SCAN+rVV10 puts Cu's and Ag's filled d levels too high, so such a compound's gap is typically 1 to 2 eV too narrow, and can close."], "caution": "Some of these results are doubtful; see the notes after them.", "structure": {"cell": {"a": 9.376, "b": 5.679, "c": 5.344, "beta": 120.64}, "sites": [["Ag", "4i", 0.2743, 0, 0.7592], ["Ru", "2a", 0, 0, 0], ["O", "4i", 0.1954, 0, 0.3129], ["F", "8j", 0.0737, 0.2443, 0.8294]], "relaxed_in": "r²SCAN+rVV10", "starting_structure": "a calculated one from the Alexandria database"}, "values": {"gap_slope_with_pressure_meV_per_GPa": -0.7, "gap_slope_with_log_volume_eV": 0.02, "least_direct_gap_slope_with_log_volume_eV": 0.27, "hydrostatic_bulk_modulus_GPa": 25.9}, "ground_state": {"method": "r²SCAN+rVV10", "program": "dft", "energy_above_hull_meV_per_atom": 48, "band_gap_eV": 0.9, "magnetic_order": "none"}, "notes_on_the_results": {"notes": ["With 2% less and more volume (steps of 0.02 in ln V), and the shape and atoms relaxed, the pressure changes by +0.58 and −0.46 GPa, which is a bulk modulus of 25.9 GPa. Each 1% of volume changes a by 0.64%, b by 0.14% and c by 0.23%, and the angles too.", "The r²SCAN+rVV10 gap changes by +1 meV when squeezed and by +2 meV when stretched, so dE/d ln V is 0.02 eV and dE/dP is −0.7 meV per GPa. The two sides differ, so that slope is rough.", "The least direct gap changes by −4 meV when squeezed and by +7 meV when stretched, so its dE/d ln V is 0.27 eV and its dE/dP is −10.4 meV per GPa.", "A slope of under 1 eV in the volume is within the method's error, so even its sign is unsure."]}, "run_times": {"this_property": ["r²SCAN+rVV10 relaxation in a fixed cell, 9 runs (9 atoms, 336 k-points): from 9 s (1 step) to 16 s (5 steps) on 16 vCPUs, summing to 1.8 min.", "r²SCAN+rVV10 single point with band energies, 3 runs (9 atoms, bands at 79 k-points): from 7 s (192 k-points) to 10 s (180 k-points) on 16 vCPUs (AMD EPYC), summing to 24 s.", "Together these used 36 vCPU-minutes."]}}